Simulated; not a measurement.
{"material": "rutile TiO₂, as a (110) film strained 50% of the way to the lattice of RhO₂", "wanted": "its permittivity, soft modes and gap, as a capacitor's dielectric", "series": ["rutile TiO₂, as a (110) film strained 50% of the way to the lattice of an electrode: the electrode changes", "rutile TiO₂, as a (110) film strained towards the lattice of RhO₂: the share of the misfit changes", "rutile TiO₂, as a (hkl) film strained 50% of the way to the lattice of RhO₂: the film's plane changes"], "method": "Plane-wave PAW DFT in VASP 6.6.1 (a patched build, r10), at 0 K and without spin, in a neutral periodic cell, Ti₈O₁₆. It has a cutoff of 600 eV, mostly the GW potentials, a correction for Pulay stress, and 16 k-points, moved a quarter of a step off Γ. The learned potential PET-MAD searched for distortions from 33 shaken starts, and PBEsol relaxed its lowest minimum. As that was polar, PBEsol also relaxed three starts with rutile's vibration at (½, ½, ¼) in place of the polar shift, of which none ended clearly lower. Since a modulated form came close, r²SCAN+rVV10 and the LDA relaxed it too, and it ended no more than 0.2 meV per formula unit lower. Each functional relaxed the atoms and the lattice itself, and went on downhill wherever a vibration at Γ was unstable, alone or with a strain, whose stiffness was taken from the learned potential. So only distortions with this cell's period were tried. The film is a bulk cell with no surfaces, which can stretch and shear out of its plane. Its strain is counted from the stress-free cell's lattice in the same functional, made tetragonal at its own volume, and is positive in tension. The electrode gives only its lattice, which is relaxed in that functional without spin. The misfit is between the two crystals' lattices, each averaged to its ideal phase's symmetry. Force constants are by central differences: along all 69 directions in PBEsol, and along the soft and polar ones (25 in r²SCAN+rVV10 and 23 in the LDA) in the others, with PBEsol's between the rest. Optical permittivities and Born charges are by perturbation theory, which VASP doesn't have for meta-GGAs. So each permittivity that is labelled r²SCAN+rVV10 has that functional's structure and forces, but PBEsol's optical part and Born charges on that structure. For fields of 1 MV/cm, the atoms are relaxed at fixed strain under the field's forces on their zero-field Born charges, with the symmetry that the field leaves. Gaps are on a finer mesh through Γ. A hybrid's is for the r²SCAN+rVV10 structure, as PBEsol's gap there plus the hybrid's change from it on a coarse mesh. The dielectric-dependent hybrid is PBE0 with its share of exact exchange set to 1 over PBEsol's mean optical permittivity there.", "definitions": "Permittivities are relative and at fixed strain, for one domain with classical ions at 0 K, and have no part from moving walls, hopping defects or carriers. a, b and c are the conventional axes of the ideal rutile structure, as this cell deforms them. Where it shears them, values along a, b and c are along the three perpendicular directions that lie nearest to them. A mean is a third of the trace. A numerical range is for every force constant being 0.1 eV/Å² stiffer or softer, and a permittivity is given as over a value where a direction that carries a dipole is too flat to resolve. The permittivity between two fields is the change in electric displacement over the change in field, each applied to the relaxed cell. An axis's soft mode is the lowest transverse vibration that gives at least a tenth of the ions' permittivity along it, or else the one that gives most. Where several give about a tenth, a slight change in the forces can change which that is. Even with no strain, a film's plane can split equal vibrations, and so their share. A negative frequency is an imaginary one. A polar distortion is one that allows a polarisation which the ions on their ideal sites wouldn't, and may be only a dopant's off-centring. Shifts are from the nearest ideal sites, less the anions' mean shift. Their polarisation has no part from the electrons, and includes that of the atoms that move around a dopant or vacancy, which isn't ferroelectricity. Space groups hold within 0.012 Å, and coordinations are Hoppe's effective ones. A cell's framework is the bonds of the cations on Ti's sites, up to 1.3 times each one's mean length. The cell counts as its phase while it keeps most of the ideal framework's bonds, gains few others, and keeps roughly its shape, so it may be tilted, distorted, or rebuilt around a dopant.", "known_errors": ["Against measurements, where the first method is judged by marks that were set beforehand. In these checks alone, a cell with any polar distortion counts as having a 1/ε of 0, since none of the measured crystals is ferroelectric.", "1/ε of rutile, anatase, SnO₂ and GeO₂ at room temperature, in r²SCAN+rVV10, PBEsol and the LDA: 7 values are off by a mean 27%, 31% and 21%, or with signs −23%, −31% and −19% (mark 20%). That misses.", "1/ε of rutile, titanates and BaZrO₃ under 50 K, in r²SCAN+rVV10, PBEsol and the LDA: 6 values are off by a mean 32%, 49% and 31%, or with signs −27%, −49% and −2.7% (mark 20%). That misses.", "1/ε between undoped oxides or their axes, in r²SCAN+rVV10, PBEsol and the LDA: 20 changes are off by 23%, 24% and 26% of their mean size (mark 50%); the sign is right in 20, 20 and 20 of 20 (mark 80%). That passes. Scored again afterwards, with each polar cell's own permittivity: 20 changes are off by 24%, 26% and 26% of their mean size; the sign is right in 20, 19 and 20 of 20.", "Anatase's soft mode under strain, with no measurement on strained rutile, in r²SCAN+rVV10, PBEsol and the LDA: 3 changes are off by 113%, 121% and 62% of their mean size (mark 50%); the sign is right in 3, 3 and 3 of 3 (mark 100%). That misses.", "SrTiO₃'s permittivity between ±1 MV/cm at room temperature, from a fit that is probably extrapolated, and which of two directions in rutile a field lowers more, in r²SCAN+rVV10, PBEsol and the LDA: 1 value is off by 39%, 54% and 17%, or with signs 39%, 54% and 17% (mark 30%); the sign is right in 1, 1 and 1 of 1 (mark 100%). That misses.", "Undoped oxides' soft modes at room temperature, in r²SCAN+rVV10, PBEsol and the LDA: 11 values are off by a mean 17%, 27% and 15%, or with signs −14%, −27% and −9% (mark 15%). That misses.", "Lattice constants from rutile to RuO₂, IrO₂ and SnO₂, in r²SCAN+rVV10, PBEsol and the LDA: 6 changes are off by 10%, 17% and 16% of their mean size (mark 20%); the sign is right in 6, 6 and 6 of 6 (mark 100%). That passes.", "Undoped oxides' lattice constants at room temperature, in r²SCAN+rVV10, PBEsol and the LDA: 12 values are off by a mean 0.2%, 0.3% and 1.2%, or with signs −0.2%, −0.3% and −1.2% (mark 0.5%). That passes.", "Undoped oxides' optical permittivity, which for the first method is PBEsol's on its structure, in r²SCAN+rVV10, PBEsol and the LDA: 7 values are off by a mean 15%, 16% and 15%, or with signs 15%, 16% and 15% (mark 10%). That misses.", "Undoped oxides' gaps, mostly optical ones, in HSE06, the dielectric-dependent hybrid, r²SCAN+rVV10, PBEsol and the LDA: 18 values are off by a mean 8%, 6%, 29%, 42% and 40%, or with signs −2.6%, 3.0%, −29%, −42% and −40% (mark 10%); 11 changes are off by 38%, 20%, 38%, 48% and 43% of their mean size (mark 50%); the sign is right in 10, 11, 10, 9 and 10 of 11 (mark 80%). That passes.", "Undoped rutile TiO₂ is much too soft here. Its permittivity in r²SCAN+rVV10 is about 270 along a and 440 along c, against a measured 90 and 167 at room temperature, and 115 and 251 at 4 K (Samara and Peercy). So it probably turns polar too readily with strain or dopants. In PBEsol even the stress-free crystal distorts, by its vibration at (½, ½, ¼), which the real one doesn't.", "A ferroelectric cell's permittivity is that of one frozen domain. So a dopant or strain that makes it more polar can lower it here, and yet raise it at room temperature, by bringing the Curie point nearer. No such permittivity has a check against measurements.", "A finer k-mesh moved a soft mode's force constant by up to 0.1 eV/Å² in rutile, anatase and SrTiO₃, which is about 3% of a permittivity of 100, and 30% of one of 1,000. Equivalent axes can differ by as much. Four cases were repeated whole on finer meshes, which moved their gaps by under 1%.", "In the first 63 repeats in Quantum ESPRESSO, with other potentials, PBEsol's 1/ε differed by a median 3%.", "The learned potential slightly favours polar forms. Of the first 135 cells that were searched again from another seed, two ended lower, by 1 and 4 meV per formula unit. "], "doubts": ["Some of these results are doubtful; see the notes after them."], "optical_permittivity_along_a_b_c": {"PBEsol": [7.43, 7.43, 8.4]}, "normal to the film": {"permittivity_between_fields_of_±1_MV_per_cm": {"PBEsol": 331}, "polarisation_gained_in_each_field_uC_per_cm2": {"PBEsol": [29.21, 29.21]}, "energy_stored_in_each_field_J_per_cm3": {"PBEsol": [13.44, 13.44]}}, "its_share_of_the_ions'_permittivity": {"PBEsol": [0.66, 0.66, 0.27]}, "the_cell's_lowest_and_highest_optical_vibration_per_cm": {"PBEsol": [30, 807]}, "gap_eV": {"PBEsol": 1.93, "HSE06": 3.39, "dielectric-dependent hybrid": 2.96}, "dielectric-dependent_hybrid's_share_of_exact_exchange": 0.125, "space_group": {"r²SCAN+rVV10": "Ima2, barely polar", "PBEsol": "Cmm2, with a polar distortion", "LDA": "Cmm2, with a polar distortion"}, "a_b_c_A": {"PBEsol": [4.548, 4.548, 3.009]}, "angles_deg": {"PBEsol": [90.0, 90.0, 89.5]}, "volume_per_formula_unit_A3": {"PBEsol": 31.13}, "polarisation_of_the_ions'_shifts_by_formal_charges_uC_per_cm2": {"PBEsol": 19.8}, "as_a_film": {"normal_along_a_b_c": [0.71, 0.71, 0.0], "electrode's_a_c_A": {"PBEsol": [4.467, 3.08]}, "strain_of_a_c_that_sets_the_plane_percent": {"PBEsol": [-1.37, 2.39]}, "energy_over_the_stress-free_cell_meV_per_formula_unit": {"PBEsol": 20.1}}, "notes_on_the_results": {"doubts": ["The functionals differ more than twofold on the polarisation of its ions' shifts, so their static permittivities are for different states.", "In PBEsol and the LDA the cell is polar, so its permittivity may be a frozen ferroelectric's, and far from that at room temperature.", "In the LDA a vibration is so flat that the space group, and the directions of any tilts or polarisation, aren't settled."]}, "run_times": ["a search with the learned potential PET-MAD, 3 runs (12 to 24 atoms): 54 to 67 s each on 16 vCPUs (AMD EPYC).", "PBEsol relaxation in VASP, 11 runs (12 to 24 atoms): 308 to 1,247 s each on 16 vCPUs (AMD EPYC, Intel Xeon).", "PBEsol forces on displaced atoms in VASP, 10 runs (24 atoms): 512 to 1,123 s each on 16 vCPUs (AMD EPYC, Intel Xeon).", "r²SCAN+rVV10 relaxation in VASP, 15 runs (12 to 24 atoms): 626 to 1,550 s each on 16 vCPUs (AMD EPYC, Intel Xeon).", "PBEsol permittivity and Born charges by perturbation theory in VASP, 3 runs (24 atoms): 939 to 1,244 s each on 16 vCPUs (AMD EPYC).", "r²SCAN+rVV10 forces on displaced atoms in VASP, 17 runs (24 atoms): 441 to 1,236 s each on 16 vCPUs (AMD EPYC, Intel Xeon).", "r²SCAN+rVV10 relaxation under constant forces in VASP, 4 runs (24 atoms): 801 to 1,768 s each on 16 vCPUs (AMD EPYC, Intel Xeon).", "r²SCAN+rVV10 levels on a fine mesh in VASP (24 atoms): 401 s on 16 vCPUs (Intel Xeon).", "PBEsol relaxation under constant forces in VASP (24 atoms): 562 s on 16 vCPUs (Intel Xeon).", "PBEsol levels on a fine mesh in VASP, 3 runs (24 atoms): 185 to 295 s each on 16 vCPUs (AMD EPYC).", "LDA relaxation in VASP, 4 runs (12 to 24 atoms): 544 to 1,297 s each on 16 vCPUs (AMD EPYC, Intel Xeon).", "LDA forces on displaced atoms in VASP, 3 runs (24 atoms): 286 to 859 s each on 16 vCPUs (AMD EPYC, Intel Xeon).", "LDA permittivity and Born charges by perturbation theory in VASP (24 atoms): 1,354 s on 16 vCPUs (AMD EPYC).", "LDA relaxation under constant forces in VASP (24 atoms): 710 s on 16 vCPUs (AMD EPYC).", "LDA levels on a fine mesh in VASP (24 atoms): 186 s on 16 vCPUs (Intel Xeon).", "HSE06 single point in VASP, 2 runs (24 atoms): 667 to 695 s each on 32 vCPUs (AMD EPYC).", "dielectric-dependent hybrid single point in VASP (24 atoms): 433 s on 32 vCPUs (AMD EPYC)."]}